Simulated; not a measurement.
{"formula": "K2TlCrBr6", "space_group": "P2_1/c", "property": "Bader charges", "method": {"name": "r²SCAN+U+rVV10 (U = 1 eV on Cr), with Bader's analysis of the density", "program": "our DFT code", "known_error": "In our tests on over 100 crystals, our DFT code's and VASP's mean charges of an element differed by 0.01 e in the median, and by about 0.3 e at most, in perchlorates, where our DFT code's match a calculation with all the electrons."}, "notes": ["A Bader charge is not an oxidation state: in a salt it's usually smaller, and in an alloy it also counts how the atoms share the space.", "Our own script averages the atoms' charges, and gives any maximum of the density on a bond between two like atoms of a non-metal or metalloid to those atoms.", "The values leave out spin–orbit coupling.", "The remaining notes are on the crystal's structure and ground state.", "In our tests on five chlorides and bromides, the gap in r²SCAN with a U was up to 1.5 eV too narrow.", "r²SCAN+U+rVV10 can choose the wrong magnetic order, or give one to a crystal that really has none."], "structure": {"cell": {"a": 7.303, "b": 8.064, "c": 13.129, "beta": 124.89}, "sites": [["K", "4e", 0.2939, 0.093, 0.7546], ["Tl", "2a", 0, 0, 0], ["Cr", "2d", 0.5, 0, 0.5], ["Br", "4e", 0.1613, 0.0345, 0.2801], ["Br", "4e", 0.2621, 0.6565, 0.0516], ["Br", "4e", 0.4118, 0.2262, 0.0592]], "relaxed_in": "r²SCAN+U+rVV10 (U = 1 eV on Cr)", "starting_structure": "a calculated one from the Alexandria database"}, "values": {"mean_charges_e": {"K": 0.86, "Tl": 0.68, "Cr": 1.5, "Br": -0.65}, "mean_basin_volumes_Å3": {"K": 22.0, "Tl": 31.0, "Cr": 10.3, "Br": 38.5}}, "ground_state": {"method": "r²SCAN+U+rVV10", "program": "our DFT code", "energy_above_hull_meV_per_atom": 21, "magnetic_order": "antiferromagnetic"}, "run_times": {"this_property": ["Our DFT code, r²SCAN+U+rVV10 single point with Bader charges (40 atoms, 36 k-points, spin-polarised): 54 s on 16 vCPUs (AMD EPYC)."]}}